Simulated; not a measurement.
{"material": "amorphous Hf₈₁Al₁₉ oxide", "nominal_atomic_percent": {"Al": 6.54, "Hf": 27.88, "O": 65.58}, "how_its_cells_were_made": "The learned potential PET-MAD-S 1.6 cooled 6 melts of about 99 atoms (starting temperature 4300 to 4500 K) at 96 to 290 K/ps, with its pressure corrected to DFT's, to 45% of their starting temperature, and then to 300 K in a few ps. VASP, in r²SCAN+rVV10 without spin, then relaxed each glass's atoms and volume at 0 K. Springs kept the hot anions from pairing. So fast a quench leaves more disorder than a real glass has, and the composition may really crystallise or unmix.", "cell": "Number 5 of 6. One cell's values scatter about the glass's.", "atoms_in_the_cell": {"Al": 6, "Hf": 28, "O": 65}, "structure": {"method": "A learned potential's quench, last relaxed in r²SCAN+rVV10 by our DFT code.", "cubic_cell_side_angstrom": 10.735, "positions_angstrom": {"Al": [[5.01, 1.33, 6.98], [5.22, 8.71, 10.35], [8.32, 6.83, 3.53], [7.27, 8.86, 5.85], [5.39, 2.19, 4.37], [10.63, 5.64, 5.02]], "Hf": [[4.79, 7.12, 7.4], [3.91, 8.38, 4.75], [8.4, 3.39, 4.02], [2.63, 0.88, 4.3], [6.42, 9.06, 2.69], [10.38, 1.39, 9.21], [9.42, 10.52, 4.34], [3.66, 0.91, 9.41], [1.41, 6.58, 7.23], [7.93, 2.25, 7.09], [3.11, 4.58, 4.86], [3.95, 6.81, 2.04], [4.16, 0.07, 1.59], [0.45, 2.54, 5.67], [0.73, 7.55, 2.52], [1.12, 9.16, 10.31], [10.35, 4.22, 1.01], [7.34, 10.46, 9.25], [0.38, 0.73, 2.04], [7.67, 1.58, 1.5], [9.6, 8.93, 7.79], [2.95, 3.23, 1.68], [9.61, 4.89, 8.63], [2.02, 9.82, 6.98], [2.89, 6.28, 10.0], [8.75, 7.61, 10.66], [6.37, 5.47, 5.32], [2.39, 3.6, 8.49]], "O": [[1.77, 1.79, 9.13], [6.32, 0.1, 1.67], [4.36, 6.25, 5.43], [9.3, 7.08, 8.7], [6.39, 1.7, 5.83], [9.03, 0.57, 2.43], [5.31, 10.45, 10.02], [0.51, 8.31, 6.74], [3.42, 4.91, 2.76], [4.09, 1.45, 5.47], [7.46, 9.12, 7.66], [1.62, 5.98, 5.18], [1.02, 5.25, 8.84], [4.1, 2.53, 8.16], [2.14, 2.94, 4.13], [10.03, 6.85, 3.89], [9.2, 9.4, 9.76], [3.97, 1.86, 0.48], [2.83, 10.17, 10.61], [0.6, 10.17, 8.49], [10.55, 8.1, 0.77], [9.09, 1.73, 5.26], [8.96, 0.56, 7.96], [6.4, 1.17, 8.17], [4.16, 1.83, 2.95], [2.68, 4.23, 10.59], [0.61, 5.61, 1.97], [6.35, 6.0, 7.2], [5.37, 7.41, 3.37], [4.54, 6.05, 0.37], [7.66, 3.96, 5.78], [10.69, 9.47, 3.11], [4.59, 9.96, 3.52], [2.58, 7.64, 3.34], [8.04, 3.75, 8.39], [2.27, 0.16, 2.34], [4.34, 7.78, 9.23], [9.12, 9.34, 5.86], [7.52, 7.26, 5.04], [5.04, 3.9, 4.82], [1.03, 2.65, 1.59], [1.68, 7.77, 9.0], [10.3, 4.03, 4.45], [1.99, 3.78, 6.53], [10.29, 5.65, 6.74], [3.02, 7.99, 6.67], [3.34, 5.65, 8.03], [2.28, 7.5, 0.83], [10.35, 3.29, 9.97], [8.93, 3.21, 1.94], [7.65, 5.22, 3.53], [9.21, 5.55, 10.69], [8.29, 1.21, 10.39], [3.8, 10.66, 7.65], [0.41, 1.1, 4.06], [6.8, 2.36, 3.23], [7.96, 7.79, 2.09], [7.39, 9.85, 4.24], [0.22, 0.26, 0.14], [1.51, 0.95, 6.27], [10.29, 2.77, 7.48], [4.73, 8.74, 1.29], [5.48, 8.63, 6.06], [2.42, 9.74, 5.01], [6.94, 8.49, 10.36]]}}, "density": {"method": "The volume that VASP's r²SCAN+rVV10 gave after the learned potential's quench.", "known_error": "It was 4% from the measured density (root mean square) in 45 oxide glasses and dense films.", "g_per_cm3": 8.32}, "thermal_conductivity": {"method": "Calculated by the harmonic theory of Allen and Feldman, in r²SCAN+rVV10 without spin, by our plane-wave PAW DFT code. That relaxed the cell's atoms again at its volume, to 0.003 eV/Å, and found its force constants by perturbation theory, at 500 eV and Γ. They were interpolated to 4×4×4 wavevectors, with the long-ranged forces of the Born charges. A mode's diffusivity sums its couplings to the others by the heat flux, and we gave that sum's delta function a Gaussian's standard deviation of 1.2 meV, which is four spacings of the lower half of the modes. The modes have Bose–Einstein statistics, and the structure is frozen at every temperature. Anharmonicity, the long free paths of sound waves, any electrons' heat and a film's interfaces are left out.", "known_error": "It usually reads low, and it failed its check on films. For about 55 bulk oxide glasses at room temperature, it gave a median 0.8 of the measured value, and 0.65 to 1.1 for eight in ten. About a quarter of those were measured as diffusivities, which we multiplied by our own heat capacities. For 19 oxide and nitride films the median was 0.8 too, but that range was 0.5 to 1.6, and it predicted the changes between one laboratory's films no better than assuming none. In–Zn and In–Ga–Zn oxides read 0.45 to 0.75, and no oxide of Hf or Zr could be checked. Other temperatures are nearly unchecked, and the cold values can be much lower still, as Si₃N₄'s was at 100 K.", "at_300_k_w_per_m_k": 0.811, "along_x_y_and_z_at_300_k_w_per_m_k": [0.774, 0.804, 0.854], "by_temperature_w_per_m_k": {"100 K": 0.371, "150 K": 0.526, "200 K": 0.65, "250 K": 0.743, "300 K": 0.811, "400 K": 0.898, "500 K": 0.947, "600 K": 0.977}}, "dielectric_response": {"method": "Perturbation theory in r²SCAN+rVV10 by our DFT code, on a shifted 2×2×2 mesh, with the ions' part from the harmonic modes at Γ. One soft mode can dominate that part in a cell.", "known_error": "These weren't themselves checked against measurements. In 356 oxide cells both constants were a median 2% above those of a method in VASP, whose static constant erred by about 25% against measured oxides. That one was 1.6 to 1.8 times too high for five of nine films with much La or Zr, and only 0.4 to 0.6 of the four highest measured constants, those of Nb₂O₅, SrTa₂O₆, LaLuO₃ and a bismuth borate.", "electronic_dielectric_constant": 4.02, "static_dielectric_constant": 17.7, "mean_born_charges_e": {"Al": 3.02, "Hf": 4.91, "O": -2.39}}, "notes_on_the_results": {"remarks": ["1 of the 6 melts showed Bragg peaks at first, and ended amorphous only when cooled again, faster."]}, "run_times": ["r²SCAN+rVV10 relaxation, perturbation theory with a field and Allen–Feldman sums in our DFT code (99 atoms): 704 s on 16 vCPUs (AMD EPYC)."]}